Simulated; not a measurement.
{"formula": "Sc4AuGa3", "space_group": "Pmm2", "property": "magnetic ground state among collinear orders", "method": {"name": "r²SCAN", "program": "dft", "known_error": "On metals with no moment on V to Ni or in an f shell in our tests, it told rightly whether a magnet has a net moment or is an antiferromagnet in 4 of 7, gave moments to 7 of 18 that have no magnetic order, and made weak magnets' moments several times too large. Its competing phases and elements may have used any of our builds. Put on one zero, their energies agreed within 0.13 meV per atom in nine of ten, but about one magnetic run in fifty ended in another state."}, "notes": ["The moments are spins alone, and a site's is that within a sphere whose radius is about 0.4 of its atom's shortest bond.", "A label such as Sc2 counts that element's sites, in the structure's order.", "The values with spin–orbit coupling rest on a further run, with no atom moved and the spins started along c. All the others leave it out.", "The polarisation is averaged over about 0.1 eV."], "caution": "Some of these results are doubtful; see the notes after them.", "values": {"magnetic_order": "ferromagnetic", "kind_of_order_is_decided_in_this_method": false, "net_moment_μB_per_formula_unit": 0.34, "magnetisation_T": 0.025, "site_moments_μB": {"Sc2": 0.08, "Sc3": 0.08}, "spin_polarisation_at_fermi_level_percent": 20, "with_spin_orbit": {"net_spin_moment_μB_per_formula_unit": 0.4}, "without_it_on_the_same_k_points": {"net_spin_moment_μB_per_formula_unit": 0.41}, "list_of_orders": [{"order": "parallel spins", "energy_meV_per_magnetic_atom": 0}, {"order": "no moments", "energy_meV_per_magnetic_atom": 1.1}]}, "structure": {"cell": {"a": 3.624, "b": 4.158, "c": 10.488}, "sites": [["Sc", "1a", 0, 0, 0], ["Sc", "1b", 0, 0.5, 0.2957], ["Sc", "1c", 0.5, 0, 0.5052], ["Sc", "1d", 0.5, 0.5, 0.7921], ["Au", "1a", 0, 0, 0.7307], ["Ga", "1b", 0, 0.5, 0.5634], ["Ga", "1c", 0.5, 0, 0.2257], ["Ga", "1d", 0.5, 0.5, 0.0708]], "relaxed_in": "r²SCAN", "starting_structure": "a calculated one from the Alexandria database"}, "ground_state": {"method": "r²SCAN", "program": "dft", "energy_above_hull_meV_per_atom": 17}, "notes_on_the_results": {"notes": ["By their coarse meshes of k-points, the list's energies can be several meV off.", "The magnetic order is undecided, since the lowest states are too close to rank with confidence. One of them has no moments, and the values are for another. DFT often gives a metal weak moments that the real one lacks, so this one's may not be real.", "This is the lowest state found from seven collinear starts. The list's distances and energies, per magnetic atom, are from rougher runs with fewer k-points, on the structure relaxed from parallel spins. With the full k-points, and relaxed only where that promised a gain, the best other state lies 1.3 meV per magnetic atom higher. The atoms that count as magnetic here are half of the Sc."]}}